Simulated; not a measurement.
{"series": "Guests in TaC, on the C site", "what_changes": "the guest", "about": "These values are gathered from the members' own records, and the series may have further members that aren't given here. A pair of members is compared in the methods that have both. The methods disagree on it if two put it in opposite orders, each by more than any stated margin, and it's otherwise too close to tell if one is within that margin. Signs are counted likewise. A percentage is null where the mean size is within the margin. Agreement between methods doesn't show that they're right.", "quantities": [{"quantity": "the solution energy from the guest's element, with the replaced atom going to its own pure element, in eV", "methods_and_checks": ["Calculated in the DFT code at 0 K, at r²SCAN's structures, which began from a learned potential's search. The other methods are single points. These solution energies haven't been checked against measurements."], "members": [{"member": "Be", "r²SCAN": 1.96, "PBEsol": 1.83, "RPBE": 1.77, "optB86b-vdW": 1.85}, {"member": "Al", "r²SCAN": 5.98, "PBEsol": 5.61, "RPBE": 5.57, "optB86b-vdW": 5.6}, {"member": "Si", "r²SCAN": 4.14, "PBEsol": 3.81, "RPBE": 3.83, "optB86b-vdW": 3.91}, {"member": "Mn", "r²SCAN": 5.44, "PBEsol": 4.86, "RPBE": 4.93, "optB86b-vdW": 4.78}, {"member": "Fe", "r²SCAN": 4.42, "PBEsol": 3.7, "RPBE": 3.88, "optB86b-vdW": 3.69}, {"member": "Co", "r²SCAN": 3.2, "PBEsol": 2.78, "RPBE": 2.92, "optB86b-vdW": 2.79}, {"member": "Ni", "r²SCAN": 2.53, "PBEsol": 2.29, "RPBE": 2.41, "optB86b-vdW": 2.31}, {"member": "Cu", "r²SCAN": 3.39, "PBEsol": 3.12, "RPBE": 3.25, "optB86b-vdW": 3.17}, {"member": "Zn", "r²SCAN": 4.34, "PBEsol": 4.01, "RPBE": 4.21, "optB86b-vdW": 4.09}, {"member": "Ga", "r²SCAN": 4.65, "PBEsol": 4.34, "RPBE": 4.54, "optB86b-vdW": 4.43}, {"member": "Ge", "r²SCAN": 4.6, "PBEsol": 4.29, "RPBE": 4.47, "optB86b-vdW": 4.38}, {"member": "Ru", "r²SCAN": 5.56, "PBEsol": 5.57, "RPBE": 5.39, "optB86b-vdW": 5.47}, {"member": "Rh", "r²SCAN": 4.07, "PBEsol": 4.09, "RPBE": 3.99, "optB86b-vdW": 4.03}, {"member": "Pd", "r²SCAN": 4.05, "PBEsol": 3.9, "RPBE": 3.93, "optB86b-vdW": 3.91}, {"member": "Ag", "r²SCAN": 6.14, "PBEsol": 5.75, "RPBE": 5.92, "optB86b-vdW": 5.8}, {"member": "Cd", "r²SCAN": 7.71, "PBEsol": 7.2, "RPBE": 7.47, "optB86b-vdW": 7.27}, {"member": "In", "r²SCAN": 8.62, "PBEsol": 8.14, "RPBE": 8.41, "optB86b-vdW": 8.22}, {"member": "Sn", "r²SCAN": 8.8, "PBEsol": 8.35, "RPBE": 8.47, "optB86b-vdW": 8.4}, {"member": "Sb", "note": "Its own record lists a doubt.", "r²SCAN": 8.56, "PBEsol": 8.17, "RPBE": 8.23, "optB86b-vdW": 8.22}, {"member": "Os", "r²SCAN": 6.83, "PBEsol": 6.87, "RPBE": 6.62, "optB86b-vdW": 6.69}, {"member": "Ir", "r²SCAN": 4.93, "PBEsol": 5.04, "RPBE": 4.82, "optB86b-vdW": 4.9}, {"member": "Pt", "r²SCAN": 4.12, "PBEsol": 4.15, "RPBE": 4.03, "optB86b-vdW": 4.08}, {"member": "Au", "r²SCAN": 5.56, "PBEsol": 5.34, "RPBE": 5.39, "optB86b-vdW": 5.35}, {"member": "Bi", "note": "Its own record lists a doubt.", "r²SCAN": 10.63, "PBEsol": 10.18, "RPBE": 10.3, "optB86b-vdW": 10.22}], "agreement": {"margin": 0.05, "PBEsol against r²SCAN": {"on_each_member's_sign": {"agree": 24, "disagree": 0}, "on_each_pair's_order": {"agree": 259, "disagree": 10, "too_close_to_tell": 7}, "mean_difference": -0.285, "mean_absolute_difference_as_percent_of_the_mean_size": 5.6, "mean_absolute_difference_in_changes_between_members_as_percent_of_their_mean_size": 10.2}, "RPBE against r²SCAN": {"on_each_member's_sign": {"agree": 24, "disagree": 0}, "on_each_pair's_order": {"agree": 264, "disagree": 5, "too_close_to_tell": 7}, "mean_difference": -0.228, "mean_absolute_difference_as_percent_of_the_mean_size": 4.2, "mean_absolute_difference_in_changes_between_members_as_percent_of_their_mean_size": 5.9}, "optB86b-vdW against r²SCAN": {"on_each_member's_sign": {"agree": 24, "disagree": 0}, "on_each_pair's_order": {"agree": 261, "disagree": 7, "too_close_to_tell": 8}, "mean_difference": -0.278, "mean_absolute_difference_as_percent_of_the_mean_size": 5.1, "mean_absolute_difference_in_changes_between_members_as_percent_of_their_mean_size": 8.4}}}, {"quantity": "the migration barrier of the guest and a vacancy as a pair, along the easiest direction, in eV", "methods_and_checks": ["Calculated in the DFT code at 0 K, at r²SCAN's structures, which began from a learned potential's search. The other methods are single points. In compounds, activation energies were on average 51% off the measured ones, and 9 of 10 were too high. That misses our mark for the values."], "members": [{"member": "Be", "r²SCAN": 2.87, "PBEsol": 2.71, "RPBE": 2.64, "optB86b-vdW": 2.72}, {"member": "Al", "r²SCAN": 2.29, "PBEsol": 2.34, "RPBE": 2.1, "optB86b-vdW": 2.34}, {"member": "Si", "r²SCAN": 3.3, "PBEsol": 3.2, "RPBE": 3.11, "optB86b-vdW": 3.3}, {"member": "Mn", "r²SCAN": 2.09, "PBEsol": 2.06, "RPBE": 1.87, "optB86b-vdW": 2.08}, {"member": "Fe", "r²SCAN": 2.37, "PBEsol": 2.36, "RPBE": 2.14, "optB86b-vdW": 2.36}, {"member": "Co", "r²SCAN": 2.59, "PBEsol": 2.6, "RPBE": 2.38, "optB86b-vdW": 2.59}, {"member": "Ni", "r²SCAN": 2.74, "PBEsol": 2.78, "RPBE": 2.56, "optB86b-vdW": 2.76}, {"member": "Cu", "r²SCAN": 2.81, "PBEsol": 2.88, "RPBE": 2.65, "optB86b-vdW": 2.85}, {"member": "Zn", "r²SCAN": 3.05, "PBEsol": 3.1, "RPBE": 2.91, "optB86b-vdW": 3.13}, {"member": "Ga", "r²SCAN": 3.44, "PBEsol": 3.42, "RPBE": 3.23, "optB86b-vdW": 3.42}, {"member": "Ge", "r²SCAN": 3.85, "PBEsol": 3.77, "RPBE": 3.58, "optB86b-vdW": 3.77}, {"member": "Ru", "r²SCAN": 2.78, "PBEsol": 2.73, "RPBE": 2.54, "optB86b-vdW": 2.73}, {"member": "Rh", "r²SCAN": 3.09, "PBEsol": 3.03, "RPBE": 2.83, "optB86b-vdW": 3.03}, {"member": "Pd", "r²SCAN": 3.32, "PBEsol": 3.2, "RPBE": 3.07, "optB86b-vdW": 3.27}, {"member": "Ag", "r²SCAN": 3.3, "PBEsol": 3.27, "RPBE": 3.09, "optB86b-vdW": 3.29}, {"member": "Cd", "r²SCAN": 3.12, "PBEsol": 3.16, "RPBE": 2.91, "optB86b-vdW": 3.14}, {"member": "In", "r²SCAN": 3.11, "PBEsol": 3.11, "RPBE": 2.86, "optB86b-vdW": 3.14}, {"member": "Sn", "r²SCAN": 3.39, "PBEsol": 3.34, "RPBE": 3.11, "optB86b-vdW": 3.39}, {"member": "Sb", "note": "Its own record lists a doubt.", "r²SCAN": 3.95, "PBEsol": 3.82, "RPBE": 3.62, "optB86b-vdW": 3.89}, {"member": "Os", "r²SCAN": 2.69, "PBEsol": 2.63, "RPBE": 2.43, "optB86b-vdW": 2.65}, {"member": "Ir", "r²SCAN": 3.08, "PBEsol": 2.94, "RPBE": 2.81, "optB86b-vdW": 3.03}, {"member": "Pt", "r²SCAN": 3.42, "PBEsol": 3.35, "RPBE": 3.15, "optB86b-vdW": 3.37}, {"member": "Au", "r²SCAN": 3.55, "PBEsol": 3.52, "RPBE": 3.3, "optB86b-vdW": 3.52}, {"member": "Bi", "note": "Its own record lists a doubt.", "r²SCAN": 4.0, "PBEsol": 4.05, "RPBE": 3.7, "optB86b-vdW": 4.02}], "agreement": {"margin": 0.05, "all methods": {"on_each_member's_sign": {"agree": 24, "disagree": 0}, "on_each_pair's_order": {"agree": 244, "disagree": 2, "too_close_to_tell": 30}}, "PBEsol against r²SCAN": {"on_each_member's_sign": {"agree": 24, "disagree": 0}, "on_each_pair's_order": {"agree": 249, "disagree": 2, "too_close_to_tell": 25}, "mean_difference": -0.0346, "mean_absolute_difference_as_percent_of_the_mean_size": 2.0, "mean_absolute_difference_in_changes_between_members_as_percent_of_their_mean_size": 13.4}, "RPBE against r²SCAN": {"on_each_member's_sign": {"agree": 24, "disagree": 0}, "on_each_pair's_order": {"agree": 248, "disagree": 0, "too_close_to_tell": 28}, "mean_difference": -0.234, "mean_absolute_difference_as_percent_of_the_mean_size": 7.6, "mean_absolute_difference_in_changes_between_members_as_percent_of_their_mean_size": 8.8}, "optB86b-vdW against r²SCAN": {"on_each_member's_sign": {"agree": 24, "disagree": 0}, "on_each_pair's_order": {"agree": 252, "disagree": 1, "too_close_to_tell": 23}, "mean_difference": -0.0171, "mean_absolute_difference_as_percent_of_the_mean_size": 1.3, "mean_absolute_difference_in_changes_between_members_as_percent_of_their_mean_size": 9.5}}}, {"quantity": "the activation energy at a fixed concentration of vacancies, in eV", "methods_and_checks": ["Calculated in the DFT code at 0 K, at r²SCAN's structures, which began from a learned potential's search. The other methods are single points. In compounds, activation energies were on average 51% off the measured ones, and 9 of 10 were too high. That misses our mark for the values."], "members": [{"member": "Be", "r²SCAN": 2.76, "PBEsol": 2.69, "RPBE": 2.59, "optB86b-vdW": 2.66}, {"member": "Al", "r²SCAN": 2.11, "PBEsol": 2.24, "RPBE": 1.98, "optB86b-vdW": 2.18}, {"member": "Si", "r²SCAN": 3.16, "PBEsol": 3.07, "RPBE": 2.99, "optB86b-vdW": 3.14}, {"member": "Mn", "r²SCAN": 1.99, "PBEsol": 2.0, "RPBE": 1.77, "optB86b-vdW": 2.0}, {"member": "Fe", "r²SCAN": 2.29, "PBEsol": 2.29, "RPBE": 2.05, "optB86b-vdW": 2.28}, {"member": "Co", "r²SCAN": 2.51, "PBEsol": 2.52, "RPBE": 2.27, "optB86b-vdW": 2.5}, {"member": "Ni", "r²SCAN": 2.66, "PBEsol": 2.7, "RPBE": 2.46, "optB86b-vdW": 2.68}, {"member": "Cu", "r²SCAN": 2.74, "PBEsol": 2.82, "RPBE": 2.57, "optB86b-vdW": 2.79}, {"member": "Zn", "r²SCAN": 2.96, "PBEsol": 3.06, "RPBE": 2.86, "optB86b-vdW": 3.07}, {"member": "Ga", "r²SCAN": 3.31, "PBEsol": 3.35, "RPBE": 3.14, "optB86b-vdW": 3.3}, {"member": "Ge", "r²SCAN": 3.73, "PBEsol": 3.66, "RPBE": 3.47, "optB86b-vdW": 3.62}, {"member": "Ru", "r²SCAN": 2.69, "PBEsol": 2.61, "RPBE": 2.4, "optB86b-vdW": 2.61}, {"member": "Rh", "r²SCAN": 2.99, "PBEsol": 2.91, "RPBE": 2.69, "optB86b-vdW": 2.91}, {"member": "Pd", "r²SCAN": 3.21, "PBEsol": 3.08, "RPBE": 2.93, "optB86b-vdW": 3.15}, {"member": "Ag", "r²SCAN": 3.19, "PBEsol": 3.16, "RPBE": 2.96, "optB86b-vdW": 3.17}, {"member": "Cd", "r²SCAN": 3.0, "PBEsol": 3.07, "RPBE": 2.8, "optB86b-vdW": 3.03}, {"member": "In", "r²SCAN": 2.89, "PBEsol": 2.97, "RPBE": 2.69, "optB86b-vdW": 2.92}, {"member": "Sn", "r²SCAN": 3.07, "PBEsol": 3.08, "RPBE": 2.84, "optB86b-vdW": 3.06}, {"member": "Sb", "note": "Its own record lists a doubt.", "r²SCAN": 3.53, "PBEsol": 3.44, "RPBE": 3.24, "optB86b-vdW": 3.44}, {"member": "Os", "r²SCAN": 2.59, "PBEsol": 2.51, "RPBE": 2.3, "optB86b-vdW": 2.53}, {"member": "Ir", "r²SCAN": 2.96, "PBEsol": 2.81, "RPBE": 2.66, "optB86b-vdW": 2.9}, {"member": "Pt", "r²SCAN": 3.3, "PBEsol": 3.23, "RPBE": 3.0, "optB86b-vdW": 3.24}, {"member": "Au", "r²SCAN": 3.43, "PBEsol": 3.4, "RPBE": 3.16, "optB86b-vdW": 3.39}, {"member": "Bi", "note": "Its own record lists a doubt.", "r²SCAN": 3.48, "PBEsol": 3.58, "RPBE": 3.22, "optB86b-vdW": 3.48}], "agreement": {"margin": 0.05, "all methods": {"on_each_member's_sign": {"agree": 24, "disagree": 0}, "on_each_pair's_order": {"agree": 242, "disagree": 2, "too_close_to_tell": 32}}, "PBEsol against r²SCAN": {"on_each_member's_sign": {"agree": 24, "disagree": 0}, "on_each_pair's_order": {"agree": 245, "disagree": 2, "too_close_to_tell": 29}, "mean_difference": -0.0125, "mean_absolute_difference_as_percent_of_the_mean_size": 2.3, "mean_absolute_difference_in_changes_between_members_as_percent_of_their_mean_size": 18.1}, "RPBE against r²SCAN": {"on_each_member's_sign": {"agree": 24, "disagree": 0}, "on_each_pair's_order": {"agree": 253, "disagree": 0, "too_close_to_tell": 23}, "mean_difference": -0.23, "mean_absolute_difference_as_percent_of_the_mean_size": 7.8, "mean_absolute_difference_in_changes_between_members_as_percent_of_their_mean_size": 12.9}, "optB86b-vdW against r²SCAN": {"on_each_member's_sign": {"agree": 24, "disagree": 0}, "on_each_pair's_order": {"agree": 253, "disagree": 0, "too_close_to_tell": 23}, "mean_difference": -0.0208, "mean_absolute_difference_as_percent_of_the_mean_size": 1.6, "mean_absolute_difference_in_changes_between_members_as_percent_of_their_mean_size": 12.6}}}, {"quantity": "the binding energy of the lowest pair of the guest and a vacancy, positive where they attract, in eV", "methods_and_checks": ["Calculated in the DFT code at 0 K, at r²SCAN's structures, which began from a learned potential's search. The other methods are single points. In compounds, activation energies were on average 51% off the measured ones, and 9 of 10 were too high. That misses our mark for the values."], "members": [{"member": "Be", "r²SCAN": 0.1, "PBEsol": 0.02, "RPBE": 0.06, "optB86b-vdW": 0.06}, {"member": "Al", "r²SCAN": 0.17, "PBEsol": 0.1, "RPBE": 0.13, "optB86b-vdW": 0.16}, {"member": "Si", "r²SCAN": 0.14, "PBEsol": 0.13, "RPBE": 0.12, "optB86b-vdW": 0.16}, {"member": "Mn", "r²SCAN": 0.1, "PBEsol": 0.06, "RPBE": 0.1, "optB86b-vdW": 0.08}, {"member": "Fe", "r²SCAN": 0.08, "PBEsol": 0.07, "RPBE": 0.1, "optB86b-vdW": 0.08}, {"member": "Co", "r²SCAN": 0.09, "PBEsol": 0.08, "RPBE": 0.11, "optB86b-vdW": 0.09}, {"member": "Ni", "r²SCAN": 0.08, "PBEsol": 0.08, "RPBE": 0.1, "optB86b-vdW": 0.08}, {"member": "Cu", "r²SCAN": 0.07, "PBEsol": 0.06, "RPBE": 0.08, "optB86b-vdW": 0.07}, {"member": "Zn", "r²SCAN": 0.09, "PBEsol": 0.04, "RPBE": 0.06, "optB86b-vdW": 0.06}, {"member": "Ga", "r²SCAN": 0.13, "PBEsol": 0.07, "RPBE": 0.09, "optB86b-vdW": 0.12}, {"member": "Ge", "r²SCAN": 0.12, "PBEsol": 0.11, "RPBE": 0.11, "optB86b-vdW": 0.15}, {"member": "Ru", "r²SCAN": 0.1, "PBEsol": 0.12, "RPBE": 0.13, "optB86b-vdW": 0.12}, {"member": "Rh", "r²SCAN": 0.11, "PBEsol": 0.12, "RPBE": 0.14, "optB86b-vdW": 0.13}, {"member": "Pd", "r²SCAN": 0.11, "PBEsol": 0.12, "RPBE": 0.14, "optB86b-vdW": 0.12}, {"member": "Ag", "r²SCAN": 0.11, "PBEsol": 0.11, "RPBE": 0.13, "optB86b-vdW": 0.12}, {"member": "Cd", "r²SCAN": 0.11, "PBEsol": 0.09, "RPBE": 0.11, "optB86b-vdW": 0.11}, {"member": "In", "r²SCAN": 0.22, "PBEsol": 0.15, "RPBE": 0.17, "optB86b-vdW": 0.22}, {"member": "Sn", "r²SCAN": 0.32, "PBEsol": 0.26, "RPBE": 0.27, "optB86b-vdW": 0.33}, {"member": "Sb", "note": "Its own record lists a doubt.", "r²SCAN": 0.42, "PBEsol": 0.38, "RPBE": 0.38, "optB86b-vdW": 0.45}, {"member": "Os", "r²SCAN": 0.1, "PBEsol": 0.12, "RPBE": 0.14, "optB86b-vdW": 0.12}, {"member": "Ir", "r²SCAN": 0.12, "PBEsol": 0.13, "RPBE": 0.15, "optB86b-vdW": 0.14}, {"member": "Pt", "r²SCAN": 0.12, "PBEsol": 0.13, "RPBE": 0.15, "optB86b-vdW": 0.13}, {"member": "Au", "r²SCAN": 0.12, "PBEsol": 0.12, "RPBE": 0.14, "optB86b-vdW": 0.12}, {"member": "Bi", "note": "Its own record lists a doubt.", "r²SCAN": 0.52, "PBEsol": 0.47, "RPBE": 0.47, "optB86b-vdW": 0.54}], "agreement": {"margin": 0.05, "all methods": {"on_each_member's_sign": {"agree": 22, "disagree": 0, "too_close_to_tell": 2}, "on_each_pair's_order": {"agree": 77, "disagree": 0, "too_close_to_tell": 199}}, "PBEsol against r²SCAN": {"on_each_member's_sign": {"agree": 22, "disagree": 0, "too_close_to_tell": 2}, "on_each_pair's_order": {"agree": 79, "disagree": 0, "too_close_to_tell": 197}, "mean_difference": -0.0213, "mean_absolute_difference_as_percent_of_the_mean_size": 18.4, "mean_absolute_difference_in_changes_between_members_as_percent_of_their_mean_size": 37.3}, "RPBE against r²SCAN": {"on_each_member's_sign": {"agree": 24, "disagree": 0}, "on_each_pair's_order": {"agree": 78, "disagree": 0, "too_close_to_tell": 198}, "mean_difference": -0.00292, "mean_absolute_difference_as_percent_of_the_mean_size": 18.4, "mean_absolute_difference_in_changes_between_members_as_percent_of_their_mean_size": 37.6}, "optB86b-vdW against r²SCAN": {"on_each_member's_sign": {"agree": 24, "disagree": 0}, "on_each_pair's_order": {"agree": 95, "disagree": 0, "too_close_to_tell": 181}, "mean_difference": 0.00458, "mean_absolute_difference_as_percent_of_the_mean_size": 9.0, "mean_absolute_difference_in_changes_between_members_as_percent_of_their_mean_size": 20.3}}}]}